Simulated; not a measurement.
{"step": "SiH2Cl* → SiHCl* + H*", "face": "Ti₅Si₃(0001)", "about": "Part of a network of reactions for the thermal atomic layer deposition of Ti5Si3 on itself. The slab was cut from the crystal at rev-vdW-DF2's lattice (a = 7.444, c = 5.105 Å), and is 7.7 Å thick, with its lowest 53% of atoms held and Si and Ti outermost. In rev-vdW-DF2 it had the lowest surface energy of 13 endings of 3 low-index faces that aren't polar, each in its smallest cell, at chemical potentials midway between those of the film's equilibria with its two neighbouring solids. It's a magnet in rev-vdW-DF2, with up to 0.3 μB on an atom, and the learned potentials that proposed its structures take no spin. In rev-vdW-DF2's tests of this slab with Cl, CO and an adatom, a finer k-mesh than the energies' moved an energy of adsorption by up to 0.005 eV (0.2%), and more held layers by 0.08 eV (3.8%), where the percentages are of those energies' mean size. The moments lie in the slab's held underside, and the calculated crystal has none. They vary by a few μB a cell with the method and the k-mesh, at little cost in energy. r²SCAN+rVV10 would make the clean slab a stronger magnet, and 10 meV an atom lower than without spin, but that state isn't used.", "method": "Plane-wave PAW DFT in our DFT code. rev-vdW-DF2 made the structures and vibrations, from starts that learned potentials proposed, and r²SCAN+rVV10, optB88-vdW and RPBE are single points on those structures. optB88-vdW is close kin to rev-vdW-DF2, so their agreement shows little, and RPBE has no dispersion, so it binds large fragments too weakly. A star marks what is adsorbed. Each fragment is alone in its cell on a clean face, where a film that grows is crowded and rough. Energies are electronic, with no zero-point energy unless they say so. The slab is Ti54Si36, with its lowest 48 atoms held, in a cell of 1.44 nm² by 25 Å, with a dipole correction. Its k-mesh is 2×2 shifted for structures and 3×3 shifted for energies, which are extrapolated from a Gaussian smearing of 0.2 eV. Each energy had a search for lower electronic states. rev-vdW-DF2's also tested for a magnet, and the other methods have spin only where it found one. Wavenumbers are with the slab held still, so by the reduced mass the stretch of a bond to one of its atoms is too low, by up to about half where that atom is much the lighter. Reactants and products are each at their lowest found, and apart, from runs that aren't among those timed here. Atoms count as bonded within 1.22 times the sum of their covalent radii plus 0.1 Å, and hollows of different stacking aren't told apart.", "search": "The learned potential PET-MAD began 18 scans and 40 guesses with the bonds half made, and refined the lowest, which it also tried at 24 other places. Another learned potential climbed from 32 copies of the lowest tops. DFT tried 2 of the lowest paths, and a lower one may exist. Moves between sites and conformers are taken to be faster than the step. One calculator jumped between all these structures, which is the likely cause of any warning on its trajectory's energy.", "known_errors": ["Against 15 barriers of small molecules on Ru, Rh, Ir and NiAl, derived from measurements (three are those of functionals that match molecular beams, one of them RPBE), the mean absolute error was 0.41 eV (46% of the mean size) in rev-vdW-DF2, 0.50 (55%) in r²SCAN+rVV10, 0.35 (39%) in optB88-vdW and 0.16 (18%) in RPBE. On average rev-vdW-DF2 put the 7 from the gas 0.56 eV (77%) too low, the 5 splittings on the surface 0.29 eV (31%) too low and the 3 recombinations 0.28 eV (22%) too high. In rev-vdW-DF2, 29 differences between them of over 0.2 eV (0.87 on average) were 58% off, and 86% had the right sign. So rev-vdW-DF2 missed our pass mark (0.2 eV and 25%, with differences under 50% off and 85% right in sign). RPBE met it. Trends between faces are barely tested. No measured case had a halogen, a precursor or a large ligand, or was on Mo or a silicide.", "A random 162 steps were searched again on PET-MAD alone, about three times as hard and from another seed. In rev-vdW-DF2 its top was over 0.1 eV lower (about 14% of a typical barrier) in 24, and that much higher in 11. Only 10 of the lower ones were converged saddles that lead to the products, and those were at most 0.5 eV lower.", "As a test of the program alone, VASP made r²SCAN+rVV10 single points on the same structures for 1099 steps of smaller fragments without spin. Its barriers differed from our DFT code's by a mean 0.004 eV (0.6% of their mean size), and by at most 0.03."], "outcome": "The top is a saddle that was converged on DFT's forces, with a negative curvature along its mode. DFT relaxations from its two sides gave the structures before and after it. Those could stop at 0.05 eV/Å, so either may be a shelf and no true minimum.", "top_above_the_reactants_eV": {"rev-vdW-DF2": 0.37, "r²SCAN+rVV10": 0.53, "optB88-vdW": 0.37, "RPBE": 0.51, "range": "0.16 eV, 36% of their mean size (0.16 eV without RPBE)"}, "reaction_energy_eV": {"rev-vdW-DF2": -0.84, "r²SCAN+rVV10": -0.84, "optB88-vdW": -0.83, "RPBE": -0.76, "range": "0.08 eV, 10% of their mean size (0.01 eV without RPBE)", "signs": "agree"}, "rates": {"about": "By transition-state theory, at kT/h over the highest in free energy of the top and the two sides, with no tunnelling, diffusion or count of equivalent paths. Where two fragments meet, a constant is per site, and is to be multiplied by both coverages. The adsorbate's atoms vibrate harmonically on a rigid slab, with imaginary modes and those under 50 cm⁻¹ raised to that, which understates the entropy of what is loosely bound.", "°C": [200, 300, 400], "forward": {"rev-vdW-DF2_zero_point_change_to_the_top_eV": -0.04, "rev-vdW-DF2_prefactor_over_the_top_at_300_°C_per_s": "7.6e+12", "log10_rate_constant_per_s": {"rev-vdW-DF2": [9.3, 9.9, 10.4], "r²SCAN+rVV10": [7.6, 8.6, 9.2], "optB88-vdW": [9.3, 10.0, 10.4], "RPBE": [7.8, 8.7, 9.4], "range": [1.7, 1.4, 1.2], "range_without_RPBE": [1.7, 1.4, 1.2]}}, "backward": {"rev-vdW-DF2_zero_point_change_to_the_top_eV": -0.03, "rev-vdW-DF2_prefactor_over_the_top_at_300_°C_per_s": "1.2e+13", "log10_rate_constant_per_s": {"rev-vdW-DF2": [0.3, 2.6, 4.2], "r²SCAN+rVV10": [-1.3, 1.3, 3.1], "optB88-vdW": [0.5, 2.8, 4.3], "RPBE": [-0.2, 2.2, 3.8], "range": [1.8, 1.5, 1.2], "range_without_RPBE": [1.8, 1.5, 1.2]}}}, "in_rev-vdW-DF2": {"apart": {"SiH2Cl*": "Si to 3 Ti; Cl to 1 Ti", "H*": "H to 3 Ti", "SiHCl*": "Si to 3 Ti; H to 1 Ti; Cl to 1 Ti"}, "along_the_path": {"before": {"eV_against_the_top_on_the_structures_mesh": -0.04, "parting_Si1–H2_Å": 1.74, "bonded": "Si to 3 Ti; H to 3 Ti; H to 1 Ti; Cl to 1 Ti"}, "top": {"eV_against_the_top_on_the_structures_mesh": 0.0, "parting_Si1–H2_Å": 2.04, "bonded": "Si to 3 Ti; H to 3 Ti; H to 1 Ti; Cl to 1 Ti"}, "after": {"eV_against_the_top_on_the_structures_mesh": -0.54, "parting_Si1–H2_Å": 3.15, "bonded": "Si to 3 Ti; H to 1 Ti; Cl to 1 Ti"}}, "at_the_top": {"bonds_to_the_slab_Å": {"Si1–Ti(s)": [2.48, 2.75, 2.91], "H2–Ti(s)": [1.9, 1.9, 1.92], "H3–Ti(s)": [2.01], "Cl4–Ti(s)": [2.46]}, "own_bonds_Å": {"Si1–H3": 1.58, "Si1–Cl4": 2.28}, "bader_charge_e": -1.19, "bader_charges_e": {"Si1": 0.84, "H2": -0.67, "H3": -0.67, "Cl4": -0.7}, "work_function_eV": {"clean": 4.54, "with_it": 4.63}, "d_band_centre_of_the_bonded_atoms_when_clean_eV": 0.95, "moment_of_the_cell_μB": {"clean": 2.07, "with_it": 2.58}, "largest_move_of_a_slab_atom_Å": 0.2, "wavenumbers_cm-1": "569i 98 117 171 208 230 319 609 952 1257 1344 1684", "structure_Å": "Si1 0.00 0.00 1.78; H2 -0.22 -0.40 -0.20; H3 -1.55 0.31 1.82; Cl4 -0.32 -2.15 2.45; Ti(s) -0.23 -2.29 -0.01; Ti(s) -1.87 0.55 -0.15; Ti(s) 1.43 0.57 -0.16"}}, "doubts": ["Some of these results are doubtful; see the notes after them."], "notes_on_the_results": {"doubts": ["SiH2Cl* has no spin in r²SCAN+rVV10, which would make the slab a stronger magnet. Its energy includes rev-vdW-DF2's change with spin less the clean slab's, of -0.01 eV.", "SiH2Cl* had the program's warning on its electronic state: unconfirmed state.", "H* has no spin in r²SCAN+rVV10, which would make the slab a stronger magnet. Its energy includes rev-vdW-DF2's change with spin less the clean slab's, of -0.03 eV.", "H* had the program's warning on its electronic state: changed order, unconfirmed state.", "SiHCl* has no spin in r²SCAN+rVV10, which would make the slab a stronger magnet. Its energy includes rev-vdW-DF2's change with spin less the clean slab's, of -0.01 eV.", "SiHCl* had the program's warning on its electronic state: unconfirmed state.", "The top has no spin in r²SCAN+rVV10, which would make the slab a stronger magnet. Its energy includes rev-vdW-DF2's change with spin less the clean slab's, of -0.01 eV.", "The top had the program's warning on its electronic state: unconfirmed state."]}, "run_times": ["a search for a fragment's poses with the learned potential PET-MAD (94 atoms): 177 s on 16 vCPUs (Intel Xeon).", "a search for a step's saddles with the learned potential PET-MAD (94 atoms): 872 s on 16 vCPUs (Intel Xeon).", "rev-vdW-DF2 search for a saddle and its ends in our DFT code, with the learned potential PET-MAD choosing the steps (94 atoms): 3,317 s on 16 vCPUs (Intel Xeon).", "rev-vdW-DF2 relaxation of a slab in our DFT code (90 atoms): 360 s on 16 vCPUs (AMD EPYC).", "rev-vdW-DF2 single point on a slab in our DFT code, with a search for lower electronic states, 5 runs (90 to 94 atoms): 38 to 9,352 s each on 16 vCPUs (AMD EPYC, Intel Xeon).", "r²SCAN+rVV10 single point on a slab in our DFT code, with a search for lower electronic states, 2 runs (90 to 94 atoms): 200 to 334 s each on 16 vCPUs (AMD EPYC, Intel Xeon).", "optB88-vdW single point on a slab in our DFT code, with a search for lower electronic states, 2 runs (90 to 94 atoms): 889 to 1,231 s each on 16 vCPUs (AMD EPYC).", "RPBE single point on a slab in our DFT code, with a search for lower electronic states, 2 runs (90 to 94 atoms): 907 to 1,175 s each on 16 vCPUs (AMD EPYC).", "searches for saddles and their ends with a learned potential, and not DFT (94 atoms): 23 s on one shared H100.", "rev-vdW-DF2 force constants of an adsorbate by finite differences in our DFT code (94 atoms): 2,449 s on 16 vCPUs (Intel Xeon)."]}